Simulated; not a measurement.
{"formula": "Pb3O4", "space_group": "P4_2/mbc", "property": "Raman spectrum", "method": {"name": "harmonic modes at Γ, from force constants, Born charges and Raman tensors by perturbation theory in r²SCAN, with Placzek's formula for a powder's areas at 532 nm and 300 K, off resonance", "program": "The DFT code, with our own scripts for the modes, their symmetries and their areas", "known_error": "In our tests on 40 insulators, half of 110 measured Raman lines were met within 1.4%, and nine in ten within 7%; the line of largest area was the one that is measured strongest in 8 of 10 crystals (whose spectra we took from memory), and no efficiency was set against a measured one."}, "notes": ["Strongest means of largest area. Widths aren't calculated, and a narrow line may stand taller.", "Only a few kinds of bond are examined in naming a mode's motion, so it may also stretch others.", "The vibrations are calculated without spin–orbit coupling, which can shift them with such heavy atoms.", "The remaining notes are on the crystal's structure and ground state.", "The gap in r²SCAN is typically 20 to 30% too narrow, by our tests."], "caution": "Some of these results are doubtful; see the notes after them.", "structure": {"cell": {"a": 8.903, "c": 6.629}, "sites": [["Pb", "4d", 0, 0.5, 0.25], ["Pb", "8h", 0.1453, 0.1641, 0], ["O", "8g", 0.329, 0.829, 0.25], ["O", "8h", 0.0946, 0.6341, 0]], "relaxed_in": "r²SCAN", "starting_structure": "a measured one from the Crystallography Open Database"}, "values": {"lines_allowed_by_symmetry": 26, "strongest_line_cm-1": 121, "strongest_line_percent_of_area": 35, "strongest_line_efficiency_1e-9_per_cm_per_sr": 810, "total_efficiency_1e-9_per_cm_per_sr": 2300, "lines": [{"frequency_cm-1": 33, "symmetry": "Eg", "area_percent_of_strongest": null, "kinetic_energy_and_motion": "Pb 86%"}, {"frequency_cm-1": 49, "symmetry": "B1g", "area_percent_of_strongest": null, "kinetic_energy_and_motion": "Pb 86%"}, {"frequency_cm-1": 65, "symmetry": "Eg", "area_percent_of_strongest": 10, "kinetic_energy_and_motion": "Pb 91%"}, {"frequency_cm-1": 71, "symmetry": "B1g", "area_percent_of_strongest": "<1", "kinetic_energy_and_motion": "Pb 99%"}, {"frequency_cm-1": 73, "symmetry": "A1g", "area_percent_of_strongest": 2, "kinetic_energy_and_motion": "Pb 99%"}, {"frequency_cm-1": 83, "symmetry": "B2g", "area_percent_of_strongest": "<1", "kinetic_energy_and_motion": "Pb 96%"}, {"frequency_cm-1": 85, "symmetry": "Eg", "area_percent_of_strongest": "<1", "kinetic_energy_and_motion": "Pb 69%, O 31%"}, {"frequency_cm-1": 115, "symmetry": "Eg", "area_percent_of_strongest": 2, "kinetic_energy_and_motion": "O 56%, Pb 44%"}, {"frequency_cm-1": 121, "symmetry": "A1g", "area_percent_of_strongest": 100, "kinetic_energy_and_motion": "Pb 96%"}, {"frequency_cm-1": 126, "symmetry": "B2g", "area_percent_of_strongest": "<1", "kinetic_energy_and_motion": "Pb 98%"}, {"frequency_cm-1": 155, "symmetry": "Eg", "area_percent_of_strongest": 10, "kinetic_energy_and_motion": "Pb 98%"}, {"frequency_cm-1": 161, "symmetry": "B1g", "area_percent_of_strongest": "<1", "kinetic_energy_and_motion": "Pb 55%, O 45%"}, {"frequency_cm-1": 219, "symmetry": "B1g", "area_percent_of_strongest": 5, "kinetic_energy_and_motion": "O 53%, Pb 47%"}, {"frequency_cm-1": 232, "symmetry": "A1g", "area_percent_of_strongest": 11, "kinetic_energy_and_motion": "O 96%"}, {"frequency_cm-1": 252, "symmetry": "B1g", "area_percent_of_strongest": "<1", "kinetic_energy_and_motion": "O 92%"}, {"frequency_cm-1": 309, "symmetry": "Eg", "area_percent_of_strongest": 24, "kinetic_energy_and_motion": "O 100%; stretches Pb–O"}, {"frequency_cm-1": 312, "symmetry": "B2g", "area_percent_of_strongest": 2, "kinetic_energy_and_motion": "O 95%"}, {"frequency_cm-1": 391, "symmetry": "A1g", "area_percent_of_strongest": 24, "kinetic_energy_and_motion": "O 100%; stretches Pb–O"}, {"frequency_cm-1": 391, "symmetry": "Eg", "area_percent_of_strongest": 4, "kinetic_energy_and_motion": "O 96%; stretches Pb–O"}, {"frequency_cm-1": 454, "symmetry": "Eg", "area_percent_of_strongest": 9, "kinetic_energy_and_motion": "O 97%; stretches Pb–O"}, {"frequency_cm-1": 468, "symmetry": "Eg", "area_percent_of_strongest": "<1", "kinetic_energy_and_motion": "O 96%; stretches Pb–O"}, {"frequency_cm-1": 469, "symmetry": "B1g", "area_percent_of_strongest": 3, "kinetic_energy_and_motion": "O 97%; stretches Pb–O"}, {"frequency_cm-1": 474, "symmetry": "B2g", "area_percent_of_strongest": 2, "kinetic_energy_and_motion": "O 100%; stretches Pb–O"}, {"frequency_cm-1": 528, "symmetry": "B1g", "area_percent_of_strongest": 10, "kinetic_energy_and_motion": "O 97%; stretches Pb–O"}, {"frequency_cm-1": 542, "symmetry": "A1g", "area_percent_of_strongest": 62, "kinetic_energy_and_motion": "O 99%; stretches Pb–O"}, {"frequency_cm-1": 546, "symmetry": "B2g", "area_percent_of_strongest": "<1", "kinetic_energy_and_motion": "O 98%; stretches Pb–O"}], "optical_modes_by_where_symmetry_allows_them": {"Raman": "5A1g + 7B1g + 5B2g + 9Eg", "infrared": "4A2u + 12Eu", "neither Raman nor infrared": "3A1u + 7A2g + 5B1u + 3B2u"}, "mean_electronic_permittivity": 5.25}, "measured": ["The measured highest Raman-active phonon that isn't an LO mode is 548 cm⁻¹, at room temperature, by Raman spectroscopy (Li et al., Materials, 2024).", "A measured frequency includes anharmonicity, which a harmonic one leaves out, and a mode that the measurement doesn't see can lie higher."], "ground_state": {"method": "r²SCAN", "program": "dft", "energy_above_hull_meV_per_atom": 0, "magnetic_order": "none"}, "notes_on_the_results": {"notes": ["Its lines under 50 cm⁻¹ aren't counted among the strongest, in the shares or in the efficiencies. They lie close to the laser's own line, and their areas go nearly as the inverse square of an unsure frequency. As calculated, and in percent of the strongest line above 50 cm⁻¹, those areas are under 1 at 33 and 8 at 49 cm⁻¹.", "In the vibration at 121 cm⁻¹, with the largest move of an atom taken as 0.1 Å, the first-order changes of length include −0.02 to +0.05 Å for Pb–O (2.15 to 2.33 Å long, and changing most at 2.23).", "With a least direct gap of only 1.61 eV in r²SCAN, the Raman strengths are rough, and in our test a gap of 1.2 eV gave ZnO the wrong strongest line. They grow fast as a gap narrows, so any error in the gap shows in them, and a laser of 2.33 eV that is near the real gap, or above it, gives other strengths, by resonance.", "In its harmonic spectrum, by frozen waves, a mode at Γ or on the zone's boundary is too soft, beside the calculation's noise, to be sure of its frequency or that it's real.", "The remaining notes are on the crystal's structure and ground state.", "The crystal's relaxation began in space group Pbam with 28 atoms in the primitive cell, and ended within 0.03 Å of the higher symmetry of space group P4_2/mbc."]}, "run_times": {"this_property": ["r²SCAN DFPT Γ-point phonons, permittivity and Born charges with their ground state (28 atoms, 36 k-points, further k-points of its own for the field's response): 3.7 min on 16 vCPUs (AMD EPYC).", "r²SCAN DFPT Raman tensors and χ⁽²⁾ with their ground state (28 atoms, 36 k-points, further k-points of its own for the field's response): 8.3 min on 16 vCPUs (AMD EPYC).", "Together these used 3.2 vCPU-hours."]}}